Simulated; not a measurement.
{"formula": "InTaO4", "space_group": "P2/c", "property": "relaxed structure and ground state", "method": {"name": "optB86b-vdW", "program": "VASP 6.6.1", "in_general": "The crystal is relaxed with density functional theory in VASP, a plane-wave PAW code, using optB86b-vdW, a nonlocal van der Waals functional, with spin. DFT starts from a learned potential's guess (PET-MAD or PET-OMat) where that lies near the starting structure, and from the starting structure too where the guess goes far. A few collinear magnetic orders are tried wherever a moment survives, and the relaxation keeps the starting symmetry unless such an order lowers it. All this is at 0 K, for perfectly ordered crystals, without zero-point energy, spin–orbit coupling or a Hubbard U. VASP gives the energies, forces and stresses, and our own optimiser moves the atoms and the cell, with the stress corrected for the finite cutoff."}, "values": {"volume_Å3_per_atom": 12.23, "density_g_per_cm3": 8.14, "formation_energy_eV_per_atom": -2.516, "band_gap_eV": 3.62, "least_direct_gap_eV": 3.81, "magnetic_order": "none"}, "structure": {"cell": {"a": 4.854, "b": 5.83, "c": 5.188, "beta": 91.28}, "sites": [["In", "2e", 0, 0.1774, 0.25], ["Ta", "2f", 0.5, 0.6727, 0.25], ["O", "4g", 0.2413, 0.1193, 0.599], ["O", "4g", 0.2848, 0.3982, 0.0631]], "relaxed_in": "optB86b-vdW", "starting_structure": "a measured one from the Crystallography Open Database", "before_relaxation": {"space_group": "P2/c", "cell": {"a": 4.83, "b": 5.775, "c": 5.157, "beta": 91.43}, "sites": [["In", "2e", 0, 0.1784, 0.25], ["Ta", "2f", 0.5, 0.674, 0.25], ["O", "4g", 0.2398, 0.1191, 0.5986], ["O", "4g", 0.2848, 0.397, 0.0632]]}}, "measured": ["Measured at an unlisted temperature: a = 4.830 Å, b = 5.775 Å, c = 5.157 Å and β = 91.43° (Malingowski et al., Inorganic Chemistry, 2012; COD 4329321). The relaxed volume is 2.1% larger. In the measured cell, the relaxed fractional coordinates put every atom within 0.01 Å of its measured place."], "notes_on_the_results": {"notes": ["Relaxed InTaO₄: space group P2/c, 12 atoms in the primitive cell, 12.23 Å³ per atom, 8.14 g/cm³", "Neighbours: In has 6 O (2 at 2.14, 2 at 2.16 and 2 at 2.24 Å) [InO₆ octahedron, angles 79 to 106°]. Ta has 6 O (2 at 1.90, 2 at 1.99 and 2 at 2.13 Å) [TaO₆ octahedron, uneven bonds, angles 75 to 101°]. O1 has 1 Ta at 1.90 Å and 2 In at 2.16 and 2.24 Å. O2 has 2 Ta at 1.99 and 2.13 Å and 1 In at 2.14 Å. The shortest Ta–Ta distance is 3.28 Å, In–In 3.32 Å and In–Ta 3.62 Å.", "Formation energy: −2.516 eV per atom, from tetragonal In (space group I4/mmm), bcc Ta (space group Im-3m) and O₂ molecules.", "Magnetism: no moments survive from a start with parallel spins.", "Band gap (optB86b-vdW): 3.62 eV, indirect, from a point near k = (0.33, 0, −0.25) to a point near k = (0.13, 0, 0.45). The least direct gap is 3.81 eV, at a point near k = (0.09, 0, 0.39). Here k is in the reciprocal axes of the conventional cell."]}, "run_times": {"this_calculation": ["VASP, optB86b-vdW single point, 2 runs (12 atoms): 87 s (36 k-points, spin-polarised, light settings) and 2.5 min (150 k-points) on 16 vCPUs.", "The learned potential PET-OMat, finite-difference Hessian to precondition DFT's relaxation (12 atoms): 8 s on 4 vCPUs (AMD EPYC).", "VASP, optB86b-vdW relaxation (12 atoms, 36 k-points, 3 steps): 2.0 min on 16 vCPUs (Intel Xeon).", "VASP, optB86b-vdW single point with band energies (12 atoms, 72 k-points, bands at 199 k-points): 4.1 min on 16 vCPUs (Intel Xeon).", "Together these used 2.7 vCPU-hours."]}}